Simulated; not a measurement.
{"formula": "MgAg6Al2", "space_group": "P4_2/mnm", "property": "Bader charges", "method": {"name": "r²SCAN, with Bader's analysis of the density", "program": "our DFT code", "known_error": "In our tests on over 100 crystals, our DFT code's and VASP's mean charges of an element differed by 0.01 e in the median, and by about 0.3 e at most, in perchlorates, where our DFT code's match a calculation with all the electrons."}, "notes": ["Sites are numbered by element in the order of the structure's list, and are given only where an element's atoms differ by 0.05 e or more.", "A Bader charge is not an oxidation state: in a salt it's usually smaller, and in an alloy it also counts how the atoms share the space.", "Our own script averages the atoms' charges, and gives any maximum of the density on a bond between two like atoms of a non-metal or metalloid to those atoms.", "Electrons between the atoms, as in an electride, count as an atom's unless the density has a maximum there."], "values": {"mean_charges_e": {"Mg": 1.59, "Ag": -0.57, "Al": 0.9}, "charges_of_unlike_sites_e": {"Ag1": -0.68, "Ag2": -0.51}, "mean_basin_volumes_Å3": {"Mg": 5.7, "Ag": 20.1, "Al": 12.6}}, "structure": {"cell": {"a": 8.4, "c": 4.287}, "sites": [["Mg", "2a", 0, 0, 0], ["Ag", "4f", 0.3531, 0.3531, 0], ["Ag", "8i", 0.0156, 0.3285, 0], ["Al", "4g", 0.3102, 0.6898, 0]], "relaxed_in": "r²SCAN", "starting_structure": "a calculated one from the Alexandria database"}, "ground_state": {"method": "r²SCAN", "program": "our DFT code", "energy_above_hull_meV_per_atom": 31, "magnetic_order": "none"}, "run_times": {"this_property": ["Our DFT code, r²SCAN single point with Bader charges (18 atoms, 300 k-points): 55 s on 4 vCPUs (Intel Xeon)."]}}